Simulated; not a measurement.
{"formula": "Tl3POS3", "space_group": "P6_3", "property": "orbital make-up of the electronic states", "method": {"name": "r²SCAN+rVV10, with Löwdin's projections of the states", "program": "our DFT code", "known_error": "In our tests on 61 crystals, our DFT code and VASP agreed within 0.05 eV on a centre and 1 point on a share nine times in ten, but another choice of orbitals often changes a share by 10 to 60% of itself, and typically moves a centre by 0.1 eV, or by 0.3 for an early metal's d and 0.7 for a metal's p."}, "notes": ["Our DFT code projects the states on free atoms' orbitals, made orthogonal by Löwdin's method, and our own script averages over energy, so counts and shares are approximate.", "A shell's centre is the mean energy of the middle 80% of its filled states, over all its element's atoms, and its marks are the means around their 10% and 90% points. Its count includes its share of the bonds, so a formally empty shell has one too.", "What a shell has below the lowest energy that is counted, as in the 2s bands of N, O and F, is left out, so its count can be short.", "Energies are from the valence-band top, and states are counted down to −12 eV, or −17 for Tl 6s. A shell may have gaps between its marks, so its centre is a mean and needn't be a level. Weight in a distant band can pull a mark far out, and the centre too.", "The shares of the highest filled and the lowest empty state are means over any states that are degenerate with them. Those within 0.3 eV can differ, since a flatter band nearby can outweigh that state.", "The rest of the states lies in shells that aren't named, such as most elements' outer s, or in no orbital, as between the atoms.", "These states are calculated without spin–orbit coupling, which would split Tl 6p.", "The remaining notes are on the crystal's structure and ground state.", "The gap in r²SCAN+rVV10 is typically 20 to 30% too narrow, by our tests.", "With spin–orbit coupling a gap in r²SCAN+rVV10 is usually too narrow, so it needn't be nearer the real one than the gap without."], "structure": {"cell": {"a": 8.904, "c": 6.151}, "sites": [["Tl", "6c", 0.0808, 0.3461, 0], ["P", "2b", "1/3", "2/3", 0.3838], ["O", "2b", "1/3", "2/3", 0.134], ["S", "6c", 0.1109, 0.4553, 0.4956]], "relaxed_in": "r²SCAN+rVV10", "starting_structure": "a calculated one, made by putting other elements into a structure from the Materials Project or the Crystallography Open Database and relaxing it with the learned potential PET-OMat"}, "values": {"filled_shells": {"Tl 6s": {"electrons_per_atom": 1.9, "centre_eV": -3.75, "lower_mark_eV": -5.7, "upper_mark_eV": -0.6}, "Tl 6p": {"electrons_per_atom": 0.7, "centre_eV": -2.47, "lower_mark_eV": -6.1, "upper_mark_eV": -0.5}, "P 3p": {"electrons_per_atom": 1.5, "centre_eV": -5.0, "lower_mark_eV": -6.0, "upper_mark_eV": -3.1}, "O 2p": {"electrons_per_atom": 4.9, "centre_eV": -3.7, "lower_mark_eV": -6.5, "upper_mark_eV": -1.3}, "S 3p": {"electrons_per_atom": 4.5, "centre_eV": -2.08, "lower_mark_eV": -5.6, "upper_mark_eV": -0.3}}, "shares_within_0.3_eV_of_the_valence_band_top_percent": {"S 3p": 72, "Tl 6s": 17, "Tl 6p": 7, "O 2p": 2, "the rest": 2}, "shares_within_0.3_eV_of_the_conduction_band_bottom_percent": {"Tl 6p": 58, "S 3p": 13, "P 3p": 7, "O 2p": 1, "Tl 6s": 1, "the rest": 20}, "shares_of_the_highest_filled_state_percent": {"S 3p": 73, "Tl 6s": 18, "Tl 6p": 6, "O 2p": 2, "the rest": 2}, "shares_of_the_lowest_empty_state_percent": {"Tl 6p": 59, "S 3p": 12, "P 3p": 7, "O 2p": 2, "the rest": 20}}, "ground_state": {"method": "r²SCAN+rVV10", "program": "our DFT code", "energy_above_hull_meV_per_atom": 38, "magnetic_order": "none"}, "run_times": {"this_property": ["Our DFT code, r²SCAN+rVV10 single point with density of states (16 atoms, 4×4×4 k-mesh, 576-point k-mesh for the density of states): 37 s on 16 vCPUs (Intel Xeon)."]}}